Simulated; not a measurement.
{"formula": "LaAlGe", "space_group": "P6_3/mmc", "property": "relaxed structure and formation energy", "method": {"name": "r²SCAN", "program": "dft", "known_error": "On alloys and other crystals with few anions or none in our tests, it missed measured formation enthalpies by 0.05 eV per atom and volumes by 1.5% on average. Its competing phases and elements may have used any of our builds. Put on one zero, their energies agreed within 0.13 meV per atom in nine of ten, but about one magnetic run in fifty ended in another state."}, "notes": ["A learned potential took the relaxation's first steps, and DFT finished it. No distortion of lower symmetry was looked for, except any that an order of spins or orbitals brings, so the crystal may be unstable against one.", "The hull is built from a list of measured and predicted phases of these elements, in the same method. Most of those were relaxed by a learned potential and then loosely by DFT, which in a few left the potential's cell as it was.", "The states at the Fermi level are averaged over about 0.1 eV.", "The formation energy is relative to double hcp La, fcc Al and diamond Ge."], "values": {"formation_energy_eV_per_atom": -0.774, "energy_above_hull_meV_per_atom": 29, "cohesive_energy_eV_per_atom": 4.58, "band_gap_eV": 0.0, "states_at_fermi_level_per_eV_per_atom": 0.28, "unenhanced_sommerfeld_coefficient_mJ_per_K2_per_mol_of_atoms": 0.67, "density_g_per_cm3": 5.58, "volume_Å3_per_atom": 23.67, "magnetic_order": "none", "dimensions_of_bonding": 3, "is_polar": false, "nearest_neighbours_Å": {"Al–Ge": 2.47, "La–Al": 3.34}, "neighbours": {"La": "6 Al at 3.34 Å and 6 Ge at 3.34 Å", "Al": "3 Ge at 2.47 Å and 6 La at 3.34 Å", "Ge": "3 Al at 2.47 Å and 6 La at 3.34 Å"}, "lowest_mixture_of_other_formulas": [{"formula": "La3Al4Ge2", "space_group": "C2/m", "share_of_atoms": 0.6, "formation_energy_eV_per_atom": -0.709, "structure_is_from": "Alexandria"}, {"formula": "La2AlGe3", "space_group": "Pnma", "share_of_atoms": 0.4, "formation_energy_eV_per_atom": -0.782, "structure_is_by_analogy": true}], "energy_above_that_mixture_meV_per_atom": -37}, "measured": ["Measured on LaAlGe (I41md): Sommerfeld coefficient 0.31 mJ/(K² mol of atoms) (below 10 K, from the heat capacity, on a single crystal).", "Measured on LaAlGe (body-centred tetragonal, LaPtSi type, I41md): band gap 0 eV (metallic, no gap).", "Measured on LaAlGe (I41md): volume 23.23 Å³/atom (diffraction)."], "structure": {"cell": {"a": 4.275, "c": 8.972}, "sites": [["La", "2a", 0, 0, 0], ["Al", "2c", "1/3", "2/3", 0.25], ["Ge", "2d", "1/3", "2/3", 0.75]], "relaxed_in": "r²SCAN", "before_relaxation": {"source": "a calculated one from the Alexandria database", "space_group": "P6_3/mmc", "cell": {"a": 4.319, "c": 8.79}, "sites": [["La", "2a", 0, 0, 0], ["Al", "2c", "1/3", "2/3", 0.25], ["Ge", "2d", "1/3", "2/3", 0.75]]}}, "notes_on_the_results": {"notes": ["The crystal lies 29 meV per atom above another structure of this formula, a measured one (COD 4343609) in space group I4_1md. That structure has a formation energy of −0.803 eV per atom and 23.5 Å³ per atom, and is listed with 6 atoms in its primitive cell. On its own mesh of k-points, that structure's gap is zero in r²SCAN.", "No lower state came from starting with parallel spins.", "It has no gap, as the valence and conduction bands overlap, by at least 0.47 eV."]}, "run_times": {"relaxation_and_ground_state": ["The learned potential PET-MAD, first guess at the structure, which DFT may not use (6 atoms): 8 s on 4 vCPUs (AMD EPYC).", "r²SCAN single point, 5 runs (6 atoms): from 10 s (256 k-points, light settings) to 18 s (864 k-points) on 4 vCPUs (Intel Xeon), summing to 70 s.", "r²SCAN relaxation (6 atoms, 405 k-points, 4 steps): 17 s on 4 vCPUs (Intel Xeon).", "r²SCAN relaxation (6 atoms, 864 k-points, 4 steps): 4 s on 16 vCPUs (AMD EPYC).", "r²SCAN single point with band energies, 3 runs (6 atoms, 405 k-points): from 7 s (bands at 33 k-points) to 19 s (bands at 147 k-points) on 4 vCPUs (Intel Xeon), summing to 35 s.", "r²SCAN single point with band energies (6 atoms, 405 k-points, bands at 429 k-points): 4 s on 16 vCPUs (AMD EPYC).", "Together these used 11 vCPU-minutes."]}}